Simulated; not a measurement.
{"formula": "Zr2NbCu", "space_group": "P4/mmm", "property": "relaxed structure and formation energy", "method": {"name": "r²SCAN", "program": "dft", "known_error": "On alloys and other crystals with few anions or none in our tests, it missed measured formation enthalpies by 0.05 eV per atom and volumes by 1.5% on average. Its competing phases and elements may have used any of our builds. Put on one zero, their energies agreed within 0.13 meV per atom in nine of ten, but about one magnetic run in fifty ended in another state."}, "notes": ["A learned potential took the relaxation's first steps, and DFT finished it. No distortion of lower symmetry was looked for, except any that an order of spins or orbitals brings, so the crystal may be unstable against one.", "The hull is built from a list of measured and predicted phases of these elements, in the same method. Most of those were relaxed by a learned potential and then loosely by DFT, which in a few left the potential's cell as it was.", "In our tests the cohesive energies of 22 transition metals missed by 0.4 eV per atom on average, and a compound carries its elements' errors in proportion.", "The states at the Fermi level are averaged over about 0.1 eV.", "The formation energy is relative to ω-Zr (lower in r²SCAN than its usual form), bcc Nb and fcc Cu.", "Our list of phases has no other structure of this formula, so none was compared."], "values": {"formation_energy_eV_per_atom": -0.006, "energy_above_hull_meV_per_atom": 90, "cohesive_energy_eV_per_atom": 5.43, "band_gap_eV": 0.0, "states_at_fermi_level_per_eV_per_atom": 1.02, "unenhanced_sommerfeld_coefficient_mJ_per_K2_per_mol_of_atoms": 2.41, "density_g_per_cm3": 7.5, "volume_Å3_per_atom": 18.76, "magnetic_order": "none", "dimensions_of_bonding": 3, "is_polar": false, "nearest_neighbours_Å": {"Zr–Cu": 2.88, "Zr–Nb": 2.92}, "neighbours": {"Zr": "4 Cu at 2.88 Å, 4 Nb at 2.92 Å and 6 Zr (1 at 3.18, 1 at 3.32 and 4 at 3.40 Å)", "Nb": "8 Zr at 2.92 Å, 2 Cu at 3.25 Å and 4 Nb at 3.40 Å", "Cu": "8 Zr at 2.88 Å and 2 Nb at 3.25 Å"}, "shortest_distances_of_other_pairs_Å": {"Cu–Cu": 3.4}, "lowest_mixture_of_other_formulas": [{"formula": "Zr2Cu", "space_group": "I4/mmm", "share_of_atoms": 0.75, "formation_energy_eV_per_atom": -0.128, "structure_is_from": "the Materials Project"}, {"formula": "Nb", "share_of_atoms": 0.25}], "energy_above_that_mixture_meV_per_atom": 90}, "structure": {"cell": {"a": 3.399, "c": 6.493}, "sites": [["Zr", "2g", 0, 0, 0.2554], ["Nb", "1c", 0.5, 0.5, 0], ["Cu", "1d", 0.5, 0.5, 0.5]], "relaxed_in": "r²SCAN", "before_relaxation": {"source": "a calculated one from the Alexandria database", "space_group": "P4/mmm", "cell": {"a": 3.431, "c": 6.479}, "sites": [["Zr", "2g", 0, 0, 0.2536], ["Nb", "1c", 0.5, 0.5, 0], ["Cu", "1d", 0.5, 0.5, 0.5]]}}, "notes_on_the_results": {"notes": ["No lower state came from starting with parallel or opposed spins."]}, "run_times": {"relaxation_and_ground_state": ["The learned potential PET-MAD, first guess at the structure, which DFT may not use (4 atoms): 13 s on 4 vCPUs (AMD EPYC).", "r²SCAN single point, 16 runs: from 8 s (4 atoms, 400 k-points, light settings) to 31 s (8 atoms, 250 k-points, spin-polarised, light settings) on 4 vCPUs (Intel Xeon), summing to 4.7 min.", "r²SCAN relaxation (4 atoms, 486 k-points, 6 steps): 15 s on 4 vCPUs (Intel Xeon).", "r²SCAN relaxation (4 atoms, 2,744 k-points, 6 steps): 19 s on 16 vCPUs (Intel Xeon).", "r²SCAN single point with band energies (4 atoms, 576 k-points, bands at 270 k-points): 19 s on 4 vCPUs (Intel Xeon).", "Together these used 27 vCPU-minutes."]}}